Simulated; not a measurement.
{"formula": "GdThPd2", "space_group": "Amm2", "property": "Mössbauer parameters", "of": {"nucleus": "155Gd"}, "method": {"name": "r²SCAN", "program": "dft", "known_error": "In our tests its isomer shifts missed 17 measured ones by 0.02 mm/s on average, of a range of 0.7."}, "notes": ["The parameters are for atoms at rest. Velocities are for the γ ray of 86.5 keV. The coupling is eQVzz, for the ground level's tabulated quadrupole moment Q of +1270 mb (Stone, IAEA, INDC(NDS)-0833, 2021).", "The isomer shift is against a source in SmPd₃, from the density at the nucleus by a straight line that is fitted to the measured shifts of 17 sites. Thirteen of those sites are in closely related silicides, and none is in an oxide. In our tests on three metals, Vzz was 0.4 to 1.6 times the measured one.", "Spin–orbit coupling is left out, which can move the gradients at and beside Gd and Th. In our tests it moved some heavy elements' by next to nothing, and Bi's in Bi₂Se₃ by over half.", "The gradients are those of the magnetic state, whose order, uneven filling of the orbitals or slight distortion can give a site a gradient or an asymmetry that the structure's symmetry forbids.", "The remaining notes are on the crystal's structure and ground state.", "r²SCAN can choose the wrong magnetic order in a metal."], "structure": {"cell": {"a": 4.544, "b": 3.809, "c": 10.95}, "sites": [["Gd", "2a", 0, 0, 0], ["Th", "2b", 0.5, 0, 0.2724], ["Pd", "2a", 0, 0, 0.728], ["Pd", "2b", 0.5, 0, 0.5495]], "relaxed_in": "r²SCAN", "starting_structure": "a guess, made by putting other elements into another crystal's structure, and relaxing or resizing it with learned potentials"}, "values": {"sites": {"Gd": {"isomer_shift_mm_per_s": 0.13, "quadrupole_coupling_mm_per_s": -1.7, "Vzz_1e21_V_per_m2": -3.85, "asymmetry": 0.07, "Vzz_axis": "along a"}}}, "ground_state": {"method": "r²SCAN", "program": "dft", "energy_above_hull_meV_per_atom": 0, "magnetic_order": "ferromagnetic"}, "notes_on_the_results": {"notes": ["No hyperfine field is given, since in our tests at Eu and Gd its contact part was 3 to 8 times the whole measured field."]}, "run_times": {"this_property": ["r²SCAN single point with electric field gradients, 2 runs (4 atoms, spin-polarised): 3.3 min (4,224 k-points) and 6.8 min (10,584 k-points) on 16 vCPUs (Intel Xeon)."]}}